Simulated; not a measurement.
{"formula": "C12H10I3N2Sb", "space_group": "P-1", "property": "electric field gradients and quadrupole couplings", "method": {"name": "r²SCAN+rVV10", "program": "dft", "known_error": "In our tests on 74 crystals, 83 quadrupole couplings of various elements lay typically 10% from the measured ones, and within 25% four times in five, though small ones can be far off."}, "notes": ["The gradients are for atoms at rest. Vzz is the tensor's principal value of largest size. A coupling is the size of eQVzz/h, for the isotope's tabulated quadrupole moment Q (Stone, IAEA, INDC(NDS)-0833, 2021). A site's number counts its element's sites in the structure's order.", "Spin–orbit coupling is left out, which can move the gradients at and beside Sb and I. In our tests it moved some heavy elements' by next to nothing, and Bi's in Bi₂Se₃ by over half.", "Our tests had no ²H, and no ¹⁴N in a molecule. Where water or a CH₃, NH₃ or NH₄ group turns, a measured coupling is an average, and can be far smaller.", "The remaining notes are on the crystal's structure and ground state.", "The gap in r²SCAN+rVV10 is typically 20 to 30% too narrow, by our tests.", "With spin–orbit coupling a gap in r²SCAN+rVV10 is usually too narrow, so it needn't be nearer the real one than the gap without."], "caution": "Some of these results are doubtful; see the notes after them.", "structure": {"cell": {"a": 8.898, "b": 9.587, "c": 10.65, "alpha": 67.35, "beta": 85.68, "gamma": 78.68}, "sites": [["N", "2i", 0.1113, 0.0924, 0.2318], ["N", "2i", 0.2176, 0.2657, 0.778], ["H", "2i", 0.0737, 0.7618, 0.7296], ["H", "2i", 0.0804, 0.4257, 0.2733], ["H", "2i", 0.0655, 0.3234, 0.914], ["H", "2i", 0.2092, 0.5112, 0.9351], ["H", "2i", 0.3094, 0.9591, 0.1961], ["H", "2i", 0.3197, 0.4918, 0.2762], ["H", "2i", 0.3818, 0.2227, 0.6434], ["H", "2i", 0.413, 0.659, 0.8565], ["H", "2i", 0.4782, 0.1379, 0.1881], ["H", "2i", 0.4599, 0.5995, 0.3449], ["C", "2i", 0.0485, 0.2216, 0.2508], ["C", "2i", 0.1349, 0.3263, 0.2511], ["C", "2i", 0.1713, 0.3448, 0.8581], ["C", "2i", 0.2518, 0.449, 0.8697], ["C", "2i", 0.2631, 0.0656, 0.2098], ["C", "2i", 0.293, 0.3007, 0.228], ["C", "2i", 0.3484, 0.2876, 0.7081], ["C", "2i", 0.3565, 0.1666, 0.2051], ["C", "2i", 0.3814, 0.4095, 0.2346], ["C", "2i", 0.3886, 0.4728, 0.7974], ["C", "2i", 0.4364, 0.3878, 0.7154], ["C", "2i", 0.4731, 0.5829, 0.8079], ["Sb", "2i", 0.0421, 0.0901, 0.7685], ["I", "2i", 0.1428, 0.6692, 0.4487], ["I", "2i", 0.2176, 0.8168, 0.0159], ["I", "2i", 0.2532, -0.0014, 0.591]], "relaxed_in": "r²SCAN+rVV10", "starting_structure": "a measured one from the Crystallography Open Database"}, "values": {"sites": {"N1": {"Vzz_1e21_V_per_m2": -5.0, "asymmetry": 0.02, "isotope": "14N", "quadrupole_coupling_size_MHz": 2.47, "highest_NQR_line_MHz": 1.87}, "N2": {"Vzz_1e21_V_per_m2": -6.24, "asymmetry": 0.14, "isotope": "14N", "quadrupole_coupling_size_MHz": 3.09, "highest_NQR_line_MHz": 2.42}, "H1": {"Vzz_1e21_V_per_m2": 2.76, "asymmetry": 0.08, "isotope": "2H", "quadrupole_coupling_size_MHz": 0.191, "highest_NQR_line_MHz": 0.147}, "H2": {"Vzz_1e21_V_per_m2": 2.83, "asymmetry": 0.07, "isotope": "2H", "quadrupole_coupling_size_MHz": 0.196, "highest_NQR_line_MHz": 0.15}, "H3": {"Vzz_1e21_V_per_m2": 2.71, "asymmetry": 0.09, "isotope": "2H", "quadrupole_coupling_size_MHz": 0.187, "highest_NQR_line_MHz": 0.144}, "H4": {"Vzz_1e21_V_per_m2": 2.82, "asymmetry": 0.07, "isotope": "2H", "quadrupole_coupling_size_MHz": 0.195, "highest_NQR_line_MHz": 0.149}, "H5": {"Vzz_1e21_V_per_m2": 2.76, "asymmetry": 0.09, "isotope": "2H", "quadrupole_coupling_size_MHz": 0.191, "highest_NQR_line_MHz": 0.148}, "H6": {"Vzz_1e21_V_per_m2": 2.73, "asymmetry": 0.09, "isotope": "2H", "quadrupole_coupling_size_MHz": 0.189, "highest_NQR_line_MHz": 0.146}, "H7": {"Vzz_1e21_V_per_m2": 2.74, "asymmetry": 0.08, "isotope": "2H", "quadrupole_coupling_size_MHz": 0.19, "highest_NQR_line_MHz": 0.146}, "H8": {"Vzz_1e21_V_per_m2": 2.74, "asymmetry": 0.08, "isotope": "2H", "quadrupole_coupling_size_MHz": 0.189, "highest_NQR_line_MHz": 0.146}, "H9": {"Vzz_1e21_V_per_m2": 2.82, "asymmetry": 0.08, "isotope": "2H", "quadrupole_coupling_size_MHz": 0.195, "highest_NQR_line_MHz": 0.15}, "H10": {"Vzz_1e21_V_per_m2": 2.8, "asymmetry": 0.07, "isotope": "2H", "quadrupole_coupling_size_MHz": 0.193, "highest_NQR_line_MHz": 0.149}, "C1": {"Vzz_1e21_V_per_m2": 3.17, "asymmetry": 0.9}, "C2": {"Vzz_1e21_V_per_m2": 2.93, "asymmetry": 0.04}, "C3": {"Vzz_1e21_V_per_m2": 2.97, "asymmetry": 0.82}, "C4": {"Vzz_1e21_V_per_m2": 2.83, "asymmetry": 0.08}, "C5": {"Vzz_1e21_V_per_m2": 2.99, "asymmetry": 0.97}, "C6": {"Vzz_1e21_V_per_m2": 3.73, "asymmetry": 0.16}, "C7": {"Vzz_1e21_V_per_m2": 3.08, "asymmetry": 0.87}, "C8": {"Vzz_1e21_V_per_m2": 2.89, "asymmetry": 0.09}, "C9": {"Vzz_1e21_V_per_m2": 3.11, "asymmetry": 0.45}, "C10": {"Vzz_1e21_V_per_m2": 3.71, "asymmetry": 0.17}, "C11": {"Vzz_1e21_V_per_m2": 3.01, "asymmetry": 0.09}, "C12": {"Vzz_1e21_V_per_m2": 3.12, "asymmetry": 0.45}, "Sb": {"Vzz_1e21_V_per_m2": 18.3, "asymmetry": 0.36, "isotope": "121Sb", "quadrupole_coupling_size_MHz": 240, "highest_NQR_line_MHz": 70.2}, "I1": {"Vzz_1e21_V_per_m2": 52.5, "asymmetry": 0.01, "Vzz_axis": "towards a neighbouring Sb", "isotope": "127I", "quadrupole_coupling_size_MHz": 873, "highest_NQR_line_MHz": 262}, "I2": {"Vzz_1e21_V_per_m2": -18.1, "asymmetry": 0.78, "Vzz_axis": "at 77° to the line to its nearest atom, an H", "isotope": "127I", "quadrupole_coupling_size_MHz": 301, "highest_NQR_line_MHz": 82.6}, "I3": {"Vzz_1e21_V_per_m2": 64.3, "asymmetry": 0.08, "Vzz_axis": "towards a neighbouring Sb", "isotope": "127I", "quadrupole_coupling_size_MHz": 1070, "highest_NQR_line_MHz": 320}}}, "ground_state": {"method": "r²SCAN+rVV10", "program": "dft", "energy_above_hull_meV_per_atom": 219, "magnetic_order": "none"}, "notes_on_the_results": {"notes": ["By Löwdin's projections, I1's p orbital along the axis of Vzz holds 1.52 electrons, and the two across it 1.93 each on average; I2's p orbital along the axis of Vzz holds 1.93 electrons, and the two across it 1.76 each on average; I3's p orbital along the axis of Vzz holds 1.45 electrons, and the two across it 1.92 each on average. These counts move charge from anions to cations, so they compare only between sites with like neighbours, and to about 0.03 electron. In our tests such counts followed large changes of a gradient, but not always those of about 10%.", "Where the asymmetry is near 1, Vzz's sign and axis say little.", "The remaining notes are on the crystal's structure and ground state.", "The ground state's band edges weren't searched for again with spin–orbit coupling, so its gap with that may be too wide."]}, "run_times": {"this_property": ["r²SCAN+rVV10 single point with electric field gradients (56 atoms, 60 k-points): 32 s on 16 vCPUs (AMD EPYC).", "r²SCAN+rVV10 single point (56 atoms, 60 k-points): 55 s on 16 vCPUs (AMD EPYC).", "Together these used 23 vCPU-minutes."]}}